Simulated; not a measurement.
{"series": "Ions by the loss of X from NiX2, in the gas", "what_changes": "the ligand X", "about": "These values are gathered from the members' own records, and the series may have further members that aren't given here. A pair of members is compared in the methods that have both. The methods disagree on it if two put it in opposite orders, each by more than any stated margin, and it's otherwise too close to tell if one is within that margin. Signs are counted likewise. A percentage is null where the mean size is within the margin. Agreement between methods doesn't show that they're right.", "quantities": [{"quantity": "the threshold at 0 K of dissociative attachment, with the electron on what is lost, in eV", "methods_and_checks": ["A threshold is the least energy that an electron has to bring for the parts at rest, with no barrier or resonance calculated, and a negative one means that the step gives out energy. Single points in PySCF, in a triple-zeta basis with diffuse functions (quadruple zeta for CCSD(T)), on ωB97X-D3(BJ) structures, with a shared spin–orbit shift and, unless the value is vertical, zero-point energy. A member may never have been made. Each ion has the lowest form that any start reached. Other isomers weren't searched for, and may lie lower. Thresholds of attachment aren't checked against measurements."], "members": [{"member": "e⁻ + NiCp2 → NiCp + Cp⁻ (X = Cp)", "ωB97M-V": 1.6, "PBE0-D3(BJ)": 1.75, "r²SCAN-D4": 2.12, "B2GP-PLYP-D3(BJ)": 1.17}, {"member": "e⁻ + Ni(MeCp)2 → Ni(MeCp) + MeCp⁻ (X = MeCp, methylcyclopentadienyl)", "ωB97M-V": 1.81, "PBE0-D3(BJ)": 1.95, "r²SCAN-D4": 2.29, "B2GP-PLYP-D3(BJ)": 1.4}, {"member": "e⁻ + Ni(EtCp)2 → Ni(EtCp) + EtCp⁻ (X = EtCp, ethylcyclopentadienyl)", "ωB97M-V": 1.79, "PBE0-D3(BJ)": 1.91, "r²SCAN-D4": 2.24, "B2GP-PLYP-D3(BJ)": 1.36}, {"member": "e⁻ + Ni(allyl)2 → Ni(allyl) + allyl⁻ (X = allyl, allyl)", "note": "ωB97M-V is 0.63 eV from CCSD(T) for this value, so the main value is unsure.", "ωB97M-V": 2.77, "PBE0-D3(BJ)": 2.87, "r²SCAN-D4": 3.31, "B2GP-PLYP-D3(BJ)": 3.45, "CCSD(T)": 3.4}, {"member": "e⁻ + NiH2 → NiH + H⁻ (X = H)", "note": "The methods disagree on the spin of NiH2: the singlet is lower in B2GP-PLYP-D3(BJ), by up to 0.54 eV. The relaxed NiH2 is taken as the triplet in every method. In the reference determinant of B2GP-PLYP-D3(BJ), NiH is a mixture of spins (⟨S²⟩ is 1.41, against 0.75 for a pure doublet), which makes B2GP-PLYP-D3(BJ) less sure.", "ωB97M-V": 1.19, "PBE0-D3(BJ)": 1.37, "r²SCAN-D4": 1.54, "B2GP-PLYP-D3(BJ)": 1.69, "CCSD(T)": 1.2}, {"member": "e⁻ + NiMe2 → NiMe + CH3⁻ (X = Me)", "note": "The methods disagree on the spin of NiMe2: the singlet is lower in r²SCAN-D4 and B2GP-PLYP-D3(BJ), by up to 0.52 eV. The relaxed NiMe2 is taken as the triplet in every method. In the reference determinant of B2GP-PLYP-D3(BJ), NiMe is a mixture of spins (⟨S²⟩ is 1.45, against 0.75 for a pure doublet), which makes B2GP-PLYP-D3(BJ) less sure.", "ωB97M-V": 1.76, "PBE0-D3(BJ)": 1.93, "r²SCAN-D4": 2.06, "B2GP-PLYP-D3(BJ)": 2.17, "CCSD(T)": 1.77}, {"member": "e⁻ + NiF2 → NiF + F⁻ (X = F)", "note": "In r²SCAN-D4, NiF slid away from the electronic state that it started in.", "ωB97M-V": 1.68, "PBE0-D3(BJ)": 1.87, "r²SCAN-D4": 2.08, "B2GP-PLYP-D3(BJ)": 1.34, "CCSD(T)": 1.88}, {"member": "e⁻ + NiCl2 → NiCl + Cl⁻ (X = Cl)", "note": "In the reference determinant of B2GP-PLYP-D3(BJ), NiCl is a mixture of spins (⟨S²⟩ is 1.59, against 0.75 for a pure doublet), which makes B2GP-PLYP-D3(BJ) less sure. In ωB97M-V and B2GP-PLYP-D3(BJ), NiCl slid away from the electronic state that it started in.", "ωB97M-V": 0.15, "PBE0-D3(BJ)": 0.38, "r²SCAN-D4": 0.71, "B2GP-PLYP-D3(BJ)": 0.77, "CCSD(T)": 0.4}, {"member": "e⁻ + NiBr2 → NiBr + Br⁻ (X = Br)", "ωB97M-V": -0.22, "PBE0-D3(BJ)": 0.02, "r²SCAN-D4": 0.39, "B2GP-PLYP-D3(BJ)": -0.6, "CCSD(T)": -0.07}, {"member": "e⁻ + NiI2 → NiI + I⁻ (X = I)", "ωB97M-V": -0.7, "PBE0-D3(BJ)": -0.42, "r²SCAN-D4": 0.01, "B2GP-PLYP-D3(BJ)": -1.05, "CCSD(T)": -0.56}, {"member": "e⁻ + Ni(NH2)2 → Ni(NH2) + NH2⁻ (X = NH2, amido)", "note": "In the reference determinant of CCSD(T), Ni(NH2) is a mixture of spins (⟨S²⟩ is 1.24, against 0.75 for a pure doublet), which makes CCSD(T) and B2GP-PLYP-D3(BJ) less sure. In B2GP-PLYP-D3(BJ), Ni(NH2) slid away from the electronic state that it started in.", "ωB97M-V": 2.62, "PBE0-D3(BJ)": 2.79, "r²SCAN-D4": 2.89, "B2GP-PLYP-D3(BJ)": 3.15, "CCSD(T)": 2.65}, {"member": "e⁻ + Ni(NMe2)2 → Ni(NMe2) + NMe2⁻ (X = NMe2, dimethylamido)", "note": "The methods disagree on the spin of Ni(NMe2)2: the singlet is lower in r²SCAN-D4, by up to 0.10 eV. The relaxed Ni(NMe2)2 is taken as the triplet in every method. In the reference determinant of CCSD(T), Ni(NMe2) is a mixture of spins (⟨S²⟩ is 1.38, against 0.75 for a pure doublet), which makes CCSD(T) and B2GP-PLYP-D3(BJ) less sure. Its own record has more doubts.", "ωB97M-V": 2.33, "PBE0-D3(BJ)": 2.49, "r²SCAN-D4": 2.52, "B2GP-PLYP-D3(BJ)": 2.83, "CCSD(T)": 2.54}, {"member": "e⁻ + Ni(OH)2 → Ni(OH) + OH⁻ (X = OH, hydroxo)", "note": "In the reference determinant of CCSD(T), Ni(OH) is a mixture of spins (⟨S²⟩ is 1.36, against 0.75 for a pure doublet), which makes CCSD(T) and B2GP-PLYP-D3(BJ) less sure. In B2GP-PLYP-D3(BJ), Ni(OH) slid away from the electronic state that it started in.", "ωB97M-V": 2.32, "PBE0-D3(BJ)": 2.46, "r²SCAN-D4": 2.61, "B2GP-PLYP-D3(BJ)": 2.69, "CCSD(T)": 2.44}, {"member": "e⁻ + Ni(OMe)2 → Ni(OMe) + OCH3⁻ (X = OMe, methoxo)", "note": "In the reference determinant of CCSD(T), Ni(OMe) is a mixture of spins (⟨S²⟩ is 1.41, against 0.75 for a pure doublet), which makes CCSD(T) and B2GP-PLYP-D3(BJ) less sure. In B2GP-PLYP-D3(BJ), Ni(OMe) slid away from the electronic state that it started in.", "ωB97M-V": 2.11, "PBE0-D3(BJ)": 2.22, "r²SCAN-D4": 2.4, "B2GP-PLYP-D3(BJ)": 2.5, "CCSD(T)": 2.39}, {"member": "e⁻ + Ni(O2CH)2 → Ni(O2CH) + O2CH⁻ (X = O2CH, formato)", "note": "The singlet of Ni(O2CH)2 lies too close to its triplet to be sure of its spin. ", "ωB97M-V": 0.69, "PBE0-D3(BJ)": 0.76, "r²SCAN-D4": 1.01, "B2GP-PLYP-D3(BJ)": 0.3, "CCSD(T)": 0.78}, {"member": "e⁻ + Ni(OAc)2 → Ni(OAc) + OAc⁻ (X = OAc, acetato)", "note": "The methods disagree on the spin of Ni(OAc)2: the singlet is lower in r²SCAN-D4, by up to 0.06 eV. The relaxed Ni(OAc)2 is taken as the triplet in every method. ", "ωB97M-V": 0.98, "PBE0-D3(BJ)": 1.07, "r²SCAN-D4": 1.31, "B2GP-PLYP-D3(BJ)": 0.59}, {"member": "e⁻ + Ni(acac)2 → Ni(acac) + acac⁻ (X = acac, acetylacetonato)", "note": "The methods disagree on the spin of Ni(acac)2: the triplet is lower in B2GP-PLYP-D3(BJ), by up to 0.16 eV. The relaxed Ni(acac)2 is taken as the singlet in every method. In ωB97M-V, Ni(acac)2 is a mixture of spins (⟨S²⟩ is 0.26, against 0.00 for a pure singlet), and no energy is corrected for that.", "ωB97M-V": 1.03, "PBE0-D3(BJ)": 1.05, "r²SCAN-D4": 1.4, "B2GP-PLYP-D3(BJ)": 0.44}, {"member": "e⁻ + Ni(Me-amd)2 → Ni(Me-amd) + Me-amd⁻ (X = Me-amd, N,N'-dimethylacetamidinato)", "ωB97M-V": 1.92, "PBE0-D3(BJ)": 1.99, "r²SCAN-D4": 2.29, "B2GP-PLYP-D3(BJ)": 1.63}, {"member": "e⁻ + Ni(dmae)2 → Ni(dmae) + dmae⁻ (X = dmae, 2-dimethylaminoethoxo)", "note": "In the reference determinant of B2GP-PLYP-D3(BJ), Ni(dmae) is a mixture of spins (⟨S²⟩ is 1.64, against 0.75 for a pure doublet), which makes B2GP-PLYP-D3(BJ) less sure. In B2GP-PLYP-D3(BJ), Ni(dmae) slid away from the electronic state that it started in.", "ωB97M-V": 2.72, "PBE0-D3(BJ)": 2.63, "r²SCAN-D4": 2.95, "B2GP-PLYP-D3(BJ)": 3.5}, {"member": "e⁻ + Ni(dmap)2 → Ni(dmap) + dmap⁻ (X = dmap, 1-dimethylamino-2-propoxo)", "note": "In the reference determinant of B2GP-PLYP-D3(BJ), Ni(dmap) is a mixture of spins (⟨S²⟩ is 1.64, against 0.75 for a pure doublet), which makes B2GP-PLYP-D3(BJ) less sure. In B2GP-PLYP-D3(BJ), Ni(dmap) slid away from the electronic state that it started in.", "ωB97M-V": 2.71, "PBE0-D3(BJ)": 2.62, "r²SCAN-D4": 2.94, "B2GP-PLYP-D3(BJ)": 3.49}, {"member": "e⁻ + Ni(dmamp)2 → Ni(dmamp) + dmamp⁻ (X = dmamp, 1-dimethylamino-2-methyl-2-propoxo)", "note": "In the reference determinant of B2GP-PLYP-D3(BJ), Ni(dmamp) is a mixture of spins (⟨S²⟩ is 1.64, against 0.75 for a pure doublet), which makes B2GP-PLYP-D3(BJ) less sure. In B2GP-PLYP-D3(BJ), Ni(dmamp) slid away from the electronic state that it started in.", "ωB97M-V": 2.61, "PBE0-D3(BJ)": 2.52, "r²SCAN-D4": 2.83, "B2GP-PLYP-D3(BJ)": 3.39}], "agreement": {"margin": 0.05, "all methods": {"on_each_member's_sign": {"agree": 19, "disagree": 1, "too_close_to_tell": 1}, "on_each_pair's_order": {"agree": 182, "disagree": 18, "too_close_to_tell": 10}}, "PBE0-D3(BJ) against ωB97M-V": {"on_each_member's_sign": {"agree": 20, "disagree": 0, "too_close_to_tell": 1}, "on_each_pair's_order": {"agree": 197, "disagree": 2, "too_close_to_tell": 11}, "mean_difference": 0.112, "mean_absolute_difference_as_percent_of_the_mean_size": 8.1, "mean_absolute_difference_in_changes_between_members_as_percent_of_their_mean_size": 10.3}, "r²SCAN-D4 against ωB97M-V": {"on_each_member's_sign": {"agree": 19, "disagree": 1, "too_close_to_tell": 1}, "on_each_pair's_order": {"agree": 196, "disagree": 1, "too_close_to_tell": 13}, "mean_difference": 0.382, "mean_absolute_difference_as_percent_of_the_mean_size": 22.5, "mean_absolute_difference_in_changes_between_members_as_percent_of_their_mean_size": 14.4}, "B2GP-PLYP-D3(BJ) against ωB97M-V": {"on_each_member's_sign": {"agree": 21, "disagree": 0}, "on_each_pair's_order": {"agree": 191, "disagree": 9, "too_close_to_tell": 10}, "mean_difference": 0.111, "mean_absolute_difference_as_percent_of_the_mean_size": 29.0, "mean_absolute_difference_in_changes_between_members_as_percent_of_their_mean_size": 51.5}, "CCSD(T) against ωB97M-V": {"on_each_member's_sign": {"agree": 12, "disagree": 0}, "on_each_pair's_order": {"agree": 63, "disagree": 1, "too_close_to_tell": 2}, "mean_difference": 0.177, "mean_absolute_difference_as_percent_of_the_mean_size": 11.4, "mean_absolute_difference_in_changes_between_members_as_percent_of_their_mean_size": 12.9}}}, {"quantity": "the threshold at 0 K of dissociative ionisation, in eV", "methods_and_checks": ["A threshold is the least energy that an electron has to bring for the parts at rest, with no barrier or resonance calculated, and a negative one means that the step gives out energy. Single points in PySCF, in a triple-zeta basis with diffuse functions (quadruple zeta for CCSD(T)), on ωB97X-D3(BJ) structures, with a shared spin–orbit shift and, unless the value is vertical, zero-point energy. A member may never have been made. Each ion has the lowest form that any start reached. Other isomers weren't searched for, and may lie lower. The check that follows covers only the members that are marked as within it. On 16 measured thresholds of dissociative ionisation (of halomethanes, three hydrides and three carbonyls), ωB97M-V is off by a mean of 0.25 eV (2.1%), which passes the limit of 3% that was set beforehand, as do its trends."], "members": [{"member": "e⁻ + NiCp2 → NiCp⁺ + Cp + 2 e⁻ (X = Cp)", "ωB97M-V": 10.31, "PBE0-D3(BJ)": 10.25, "r²SCAN-D4": 10.41, "B2GP-PLYP-D3(BJ)": 10.41}, {"member": "e⁻ + Ni(MeCp)2 → Ni(MeCp)⁺ + MeCp + 2 e⁻ (X = MeCp, methylcyclopentadienyl)", "note": "The methods disagree on the spin of Ni(MeCp)⁺: the singlet is lower in B2GP-PLYP-D3(BJ), by up to 0.11 eV. The relaxed Ni(MeCp)⁺ is taken as the triplet in every method. ", "ωB97M-V": 10.12, "PBE0-D3(BJ)": 10.03, "r²SCAN-D4": 10.16, "B2GP-PLYP-D3(BJ)": 10.25}, {"member": "e⁻ + Ni(EtCp)2 → Ni(EtCp)⁺ + EtCp + 2 e⁻ (X = EtCp, ethylcyclopentadienyl)", "note": "The methods disagree on the spin of Ni(EtCp)⁺: the singlet is lower in B2GP-PLYP-D3(BJ), by up to 0.13 eV. The relaxed Ni(EtCp)⁺ is taken as the triplet in every method. ", "ωB97M-V": 10.13, "PBE0-D3(BJ)": 10.03, "r²SCAN-D4": 10.14, "B2GP-PLYP-D3(BJ)": 10.27}, {"member": "e⁻ + Ni(allyl)2 → Ni(allyl)⁺ + allyl + 2 e⁻ (X = allyl, allyl)", "ωB97M-V": 9.99, "PBE0-D3(BJ)": 10.03, "r²SCAN-D4": 10.27, "B2GP-PLYP-D3(BJ)": 10.21, "CCSD(T)": 10.26}, {"member": "e⁻ + NiH2 → NiH⁺ + H + 2 e⁻ (X = H)", "note": "The methods disagree on the spin of NiH2: the singlet is lower in B2GP-PLYP-D3(BJ), by up to 0.54 eV. The relaxed NiH2 is taken as the triplet in every method.", "ωB97M-V": 10.54, "PBE0-D3(BJ)": 10.45, "r²SCAN-D4": 10.75, "B2GP-PLYP-D3(BJ)": 10.34, "CCSD(T)": 10.51}, {"member": "e⁻ + NiMe2 → NiMe⁺ + CH3 + 2 e⁻ (X = Me)", "note": "The methods disagree on the spin of NiMe2: the singlet is lower in r²SCAN-D4 and B2GP-PLYP-D3(BJ), by up to 0.52 eV. The relaxed NiMe2 is taken as the triplet in every method.", "ωB97M-V": 9.9, "PBE0-D3(BJ)": 9.79, "r²SCAN-D4": 9.91, "B2GP-PLYP-D3(BJ)": 9.77, "CCSD(T)": 9.92}, {"member": "e⁻ + NiF2 → NiF⁺ + F + 2 e⁻ (X = F)", "ωB97M-V": 14.24, "PBE0-D3(BJ)": 14.19, "r²SCAN-D4": 14.52, "B2GP-PLYP-D3(BJ)": 14.29, "CCSD(T)": 14.45}, {"member": "e⁻ + NiCl2 → NiCl⁺ + Cl + 2 e⁻ (X = Cl)", "ωB97M-V": 12.96, "PBE0-D3(BJ)": 12.95, "r²SCAN-D4": 13.1, "B2GP-PLYP-D3(BJ)": 12.98, "CCSD(T)": 13.1}, {"member": "e⁻ + NiBr2 → NiBr⁺ + Br + 2 e⁻ (X = Br)", "note": "The methods disagree on the spin of NiBr⁺: the singlet is lower in B2GP-PLYP-D3(BJ), by up to 0.05 eV. The relaxed NiBr⁺ is taken as the triplet in every method.", "ωB97M-V": 12.02, "PBE0-D3(BJ)": 12.11, "r²SCAN-D4": 12.26, "B2GP-PLYP-D3(BJ)": 12.19, "CCSD(T)": 12.26}, {"member": "e⁻ + NiI2 → NiI⁺ + I + 2 e⁻ (X = I)", "note": "The methods disagree on the spin of NiI⁺: the singlet is lower in B2GP-PLYP-D3(BJ), by up to 0.43 eV. The relaxed NiI⁺ is taken as the triplet in every method. The spin–orbit shift, which is only rough for a transition metal's ions, is 0.45 eV for this value. Its own record has more doubts.", "ωB97M-V": 10.82, "PBE0-D3(BJ)": 10.98, "r²SCAN-D4": 11.13, "B2GP-PLYP-D3(BJ)": 11.14, "CCSD(T)": 11.04}, {"member": "e⁻ + Ni(NH2)2 → Ni(NH2)⁺ + NH2 + 2 e⁻ (X = NH2, amido)", "ωB97M-V": 10.87, "PBE0-D3(BJ)": 10.83, "r²SCAN-D4": 11.0, "B2GP-PLYP-D3(BJ)": 10.45, "CCSD(T)": 11.0}, {"member": "e⁻ + Ni(NMe2)2 → Ni(NMe2)⁺ + NMe2 + 2 e⁻ (X = NMe2, dimethylamido)", "note": "The methods disagree on the spin of Ni(NMe2)2: the singlet is lower in r²SCAN-D4, by up to 0.10 eV. The relaxed Ni(NMe2)2 is taken as the triplet in every method.", "ωB97M-V": 9.5, "PBE0-D3(BJ)": 9.55, "r²SCAN-D4": 9.8, "B2GP-PLYP-D3(BJ)": 9.17, "CCSD(T)": 9.85}, {"member": "e⁻ + Ni(OH)2 → Ni(OH)⁺ + OH + 2 e⁻ (X = OH, hydroxo)", "ωB97M-V": 12.38, "PBE0-D3(BJ)": 12.34, "r²SCAN-D4": 12.53, "B2GP-PLYP-D3(BJ)": 12.49, "CCSD(T)": 12.57}, {"member": "e⁻ + Ni(OMe)2 → Ni(OMe)⁺ + OCH3 + 2 e⁻ (X = OMe, methoxo)", "ωB97M-V": 11.44, "PBE0-D3(BJ)": 11.35, "r²SCAN-D4": 11.48, "B2GP-PLYP-D3(BJ)": 11.62, "CCSD(T)": 11.76}, {"member": "e⁻ + Ni(O2CH)2 → Ni(O2CH)⁺ + O2CH + 2 e⁻ (X = O2CH, formato)", "note": "The singlet of Ni(O2CH)2 lies too close to its triplet to be sure of its spin. ", "ωB97M-V": 12.51, "PBE0-D3(BJ)": 12.31, "r²SCAN-D4": 12.34, "B2GP-PLYP-D3(BJ)": 12.66, "CCSD(T)": 12.77}, {"member": "e⁻ + Ni(OAc)2 → Ni(OAc)⁺ + OAc + 2 e⁻ (X = OAc, acetato)", "note": "The methods disagree on the spin of Ni(OAc)2: the singlet is lower in r²SCAN-D4, by up to 0.06 eV. The relaxed Ni(OAc)2 is taken as the triplet in every method. ", "ωB97M-V": 12.16, "PBE0-D3(BJ)": 11.9, "r²SCAN-D4": 11.9, "B2GP-PLYP-D3(BJ)": 12.14}, {"member": "e⁻ + Ni(acac)2 → Ni(acac)⁺ + acac + 2 e⁻ (X = acac, acetylacetonato)", "note": "The methods disagree on the spin of Ni(acac)2: the triplet is lower in B2GP-PLYP-D3(BJ), by up to 0.16 eV. The relaxed Ni(acac)2 is taken as the singlet in every method. In ωB97M-V, Ni(acac)2 is a mixture of spins (⟨S²⟩ is 0.26, against 0.00 for a pure singlet), and no energy is corrected for that.", "ωB97M-V": 10.98, "PBE0-D3(BJ)": 10.87, "r²SCAN-D4": 11.21, "B2GP-PLYP-D3(BJ)": 10.96}, {"member": "e⁻ + Ni(Me-amd)2 → Ni(Me-amd)⁺ + Me-amd + 2 e⁻ (X = Me-amd, N,N'-dimethylacetamidinato)", "ωB97M-V": 10.0, "PBE0-D3(BJ)": 9.79, "r²SCAN-D4": 9.92, "B2GP-PLYP-D3(BJ)": 9.87}, {"member": "e⁻ + Ni(dmae)2 → Ni(dmae)⁺ + dmae + 2 e⁻ (X = dmae, 2-dimethylaminoethoxo)", "ωB97M-V": 10.93, "PBE0-D3(BJ)": 10.52, "r²SCAN-D4": 10.68, "B2GP-PLYP-D3(BJ)": 11.19}, {"member": "e⁻ + Ni(dmap)2 → Ni(dmap)⁺ + dmap + 2 e⁻ (X = dmap, 1-dimethylamino-2-propoxo)", "ωB97M-V": 10.93, "PBE0-D3(BJ)": 10.52, "r²SCAN-D4": 10.66, "B2GP-PLYP-D3(BJ)": 11.19}, {"member": "e⁻ + Ni(dmamp)2 → Ni(dmamp)⁺ + dmamp + 2 e⁻ (X = dmamp, 1-dimethylamino-2-methyl-2-propoxo)", "ωB97M-V": 10.91, "PBE0-D3(BJ)": 10.46, "r²SCAN-D4": 10.61, "B2GP-PLYP-D3(BJ)": 11.16}], "agreement": {"margin": 0.05, "all methods": {"on_each_member's_sign": {"agree": 21, "disagree": 0}, "on_each_pair's_order": {"agree": 183, "disagree": 18, "too_close_to_tell": 9}}, "PBE0-D3(BJ) against ωB97M-V": {"on_each_member's_sign": {"agree": 21, "disagree": 0}, "on_each_pair's_order": {"agree": 188, "disagree": 7, "too_close_to_tell": 15}, "mean_difference": -0.114, "mean_absolute_difference_as_percent_of_the_mean_size": 1.3, "mean_absolute_difference_in_changes_between_members_as_percent_of_their_mean_size": 13.6}, "r²SCAN-D4 against ωB97M-V": {"on_each_member's_sign": {"agree": 21, "disagree": 0}, "on_each_pair's_order": {"agree": 188, "disagree": 12, "too_close_to_tell": 10}, "mean_difference": 0.0543, "mean_absolute_difference_as_percent_of_the_mean_size": 1.6, "mean_absolute_difference_in_changes_between_members_as_percent_of_their_mean_size": 17.8}, "B2GP-PLYP-D3(BJ) against ωB97M-V": {"on_each_member's_sign": {"agree": 21, "disagree": 0}, "on_each_pair's_order": {"agree": 192, "disagree": 3, "too_close_to_tell": 15}, "mean_difference": 0.0529, "mean_absolute_difference_as_percent_of_the_mean_size": 1.5, "mean_absolute_difference_in_changes_between_members_as_percent_of_their_mean_size": 16.8}, "CCSD(T) against ωB97M-V": {"on_each_member's_sign": {"agree": 12, "disagree": 0}, "on_each_pair's_order": {"agree": 65, "disagree": 0, "too_close_to_tell": 1}, "mean_difference": 0.193, "mean_absolute_difference_as_percent_of_the_mean_size": 1.7, "mean_absolute_difference_in_changes_between_members_as_percent_of_their_mean_size": 7.8}}}, {"quantity": "the threshold at 0 K of dissociative attachment, with the electron on what remains, in eV", "methods_and_checks": ["A threshold is the least energy that an electron has to bring for the parts at rest, with no barrier or resonance calculated, and a negative one means that the step gives out energy. Single points in PySCF, in a triple-zeta basis with diffuse functions (quadruple zeta for CCSD(T)), on ωB97X-D3(BJ) structures, with a shared spin–orbit shift and, unless the value is vertical, zero-point energy. A member may never have been made. Each ion has the lowest form that any start reached. Other isomers weren't searched for, and may lie lower. Thresholds of attachment aren't checked against measurements."], "members": [{"member": "e⁻ + NiCp2 → NiCp⁻ + Cp (X = Cp)", "note": "The singlet of NiCp⁻ lies too close to its triplet to be sure of its spin.", "ωB97M-V": 2.77, "PBE0-D3(BJ)": 2.73, "r²SCAN-D4": 2.9, "B2GP-PLYP-D3(BJ)": 2.31}, {"member": "e⁻ + Ni(MeCp)2 → Ni(MeCp)⁻ + MeCp (X = MeCp, methylcyclopentadienyl)", "note": "The singlet of Ni(MeCp)⁻ lies too close to its triplet to be sure of its spin.", "ωB97M-V": 2.8, "PBE0-D3(BJ)": 2.74, "r²SCAN-D4": 2.89, "B2GP-PLYP-D3(BJ)": 2.35}, {"member": "e⁻ + Ni(EtCp)2 → Ni(EtCp)⁻ + EtCp (X = EtCp, ethylcyclopentadienyl)", "note": "The singlet of Ni(EtCp)⁻ lies too close to its triplet to be sure of its spin.", "ωB97M-V": 2.87, "PBE0-D3(BJ)": 2.79, "r²SCAN-D4": 2.94, "B2GP-PLYP-D3(BJ)": 2.4}, {"member": "e⁻ + Ni(allyl)2 → Ni(allyl)⁻ + allyl (X = allyl, allyl)", "note": "ωB97M-V is 0.48 eV from CCSD(T) for this value, so the main value is unsure.", "ωB97M-V": 2.7, "PBE0-D3(BJ)": 2.57, "r²SCAN-D4": 2.85, "B2GP-PLYP-D3(BJ)": 3.23, "CCSD(T)": 3.18}, {"member": "e⁻ + NiH2 → NiH⁻ + H (X = H)", "note": "The methods disagree on the spin of NiH2: the singlet is lower in B2GP-PLYP-D3(BJ), by up to 0.54 eV. The relaxed NiH2 is taken as the triplet in every method. The methods disagree on the spin of NiH⁻: the singlet is lower in B2GP-PLYP-D3(BJ), by up to 0.58 eV. The relaxed NiH⁻ is taken as the triplet in every method.", "ωB97M-V": 1.61, "PBE0-D3(BJ)": 1.49, "r²SCAN-D4": 1.61, "B2GP-PLYP-D3(BJ)": 1.82, "CCSD(T)": 1.49}, {"member": "e⁻ + NiMe2 → NiMe⁻ + CH3 (X = Me)", "note": "The methods disagree on the spin of NiMe2: the singlet is lower in r²SCAN-D4 and B2GP-PLYP-D3(BJ), by up to 0.52 eV. The relaxed NiMe2 is taken as the triplet in every method. The methods disagree on the spin of NiMe⁻: the singlet is lower in B2GP-PLYP-D3(BJ), by up to 0.56 eV. The relaxed NiMe⁻ is taken as the triplet in every method.", "ωB97M-V": 1.44, "PBE0-D3(BJ)": 1.38, "r²SCAN-D4": 1.34, "B2GP-PLYP-D3(BJ)": 1.6, "CCSD(T)": 1.41}, {"member": "e⁻ + NiF2 → NiF⁻ + F (X = F)", "note": "The methods disagree on the spin of NiF⁻: the singlet is lower in B2GP-PLYP-D3(BJ), by up to 0.20 eV. The relaxed NiF⁻ is taken as the triplet in every method. In ωB97M-V and CCSD(T), NiF⁻ slid away from the electronic state that it started in.", "ωB97M-V": 3.59, "PBE0-D3(BJ)": 3.57, "r²SCAN-D4": 3.73, "B2GP-PLYP-D3(BJ)": 3.73, "CCSD(T)": 3.82}, {"member": "e⁻ + NiCl2 → NiCl⁻ + Cl (X = Cl)", "note": "The methods disagree on the spin of NiCl⁻: the singlet is lower in B2GP-PLYP-D3(BJ), by up to 0.49 eV. The relaxed NiCl⁻ is taken as the triplet in every method.", "ωB97M-V": 2.4, "PBE0-D3(BJ)": 2.46, "r²SCAN-D4": 2.64, "B2GP-PLYP-D3(BJ)": 2.61, "CCSD(T)": 2.52}, {"member": "e⁻ + NiBr2 → NiBr⁻ + Br (X = Br)", "note": "The methods disagree on the spin of NiBr⁻: the singlet is lower in B2GP-PLYP-D3(BJ), by up to 0.55 eV. The relaxed NiBr⁻ is taken as the triplet in every method. In B2GP-PLYP-D3(BJ), NiBr⁻ slid away from the electronic state that it started in.", "ωB97M-V": 1.66, "PBE0-D3(BJ)": 1.84, "r²SCAN-D4": 2.06, "B2GP-PLYP-D3(BJ)": 2.01, "CCSD(T)": 1.85}, {"member": "e⁻ + NiI2 → NiI⁻ + I (X = I)", "note": "The methods disagree on the spin of NiI⁻: the singlet is lower in B2GP-PLYP-D3(BJ), by up to 0.68 eV. The relaxed NiI⁻ is taken as the triplet in every method. In B2GP-PLYP-D3(BJ), NiI⁻ slid away from the electronic state that it started in.", "ωB97M-V": 0.87, "PBE0-D3(BJ)": 1.11, "r²SCAN-D4": 1.36, "B2GP-PLYP-D3(BJ)": 1.37, "CCSD(T)": 1.02}, {"member": "e⁻ + Ni(NH2)2 → Ni(NH2)⁻ + NH2 (X = NH2, amido)", "note": "The methods disagree on the spin of Ni(NH2)⁻: the singlet is lower in B2GP-PLYP-D3(BJ), by up to 0.45 eV. The relaxed Ni(NH2)⁻ is taken as the triplet in every method. In CCSD(T), Ni(NH2)⁻ slid away from the electronic state that it started in.", "ωB97M-V": 2.6, "PBE0-D3(BJ)": 2.55, "r²SCAN-D4": 2.59, "B2GP-PLYP-D3(BJ)": 2.75, "CCSD(T)": 2.68}, {"member": "e⁻ + Ni(NMe2)2 → Ni(NMe2)⁻ + NMe2 (X = NMe2, dimethylamido)", "note": "The methods disagree on the spin of Ni(NMe2)2: the singlet is lower in r²SCAN-D4, by up to 0.10 eV. The relaxed Ni(NMe2)2 is taken as the triplet in every method. The methods disagree on the spin of Ni(NMe2)⁻: the singlet is lower in B2GP-PLYP-D3(BJ), by up to 0.52 eV. The relaxed Ni(NMe2)⁻ is taken as the triplet in every method.", "ωB97M-V": 2.02, "PBE0-D3(BJ)": 2.01, "r²SCAN-D4": 2.08, "B2GP-PLYP-D3(BJ)": 2.33, "CCSD(T)": 2.19}, {"member": "e⁻ + Ni(OH)2 → Ni(OH)⁻ + OH (X = OH, hydroxo)", "note": "The methods disagree on the spin of Ni(OH)⁻: the singlet is lower in B2GP-PLYP-D3(BJ), by up to 0.42 eV. The relaxed Ni(OH)⁻ is taken as the triplet in every method.", "ωB97M-V": 3.05, "PBE0-D3(BJ)": 2.95, "r²SCAN-D4": 3.05, "B2GP-PLYP-D3(BJ)": 3.26, "CCSD(T)": 3.14}, {"member": "e⁻ + Ni(OMe)2 → Ni(OMe)⁻ + OCH3 (X = OMe, methoxo)", "note": "The methods disagree on the spin of Ni(OMe)⁻: the singlet is lower in B2GP-PLYP-D3(BJ), by up to 0.29 eV. The relaxed Ni(OMe)⁻ is taken as the triplet in every method. In ωB97M-V and CCSD(T), Ni(OMe)⁻ slid away from the electronic state that it started in.", "ωB97M-V": 2.43, "PBE0-D3(BJ)": 2.46, "r²SCAN-D4": 2.6, "B2GP-PLYP-D3(BJ)": 2.63, "CCSD(T)": 2.77}, {"member": "e⁻ + Ni(O2CH)2 → Ni(O2CH)⁻ + O2CH (X = O2CH, formato)", "note": "ωB97M-V is 0.36 eV from CCSD(T) for this value, so the main value is unsure. The singlet of Ni(O2CH)2 lies too close to its triplet to be sure of its spin. Its own record has more doubts.", "ωB97M-V": 3.39, "PBE0-D3(BJ)": 3.14, "r²SCAN-D4": 3.15, "B2GP-PLYP-D3(BJ)": 3.02, "CCSD(T)": 3.75}, {"member": "e⁻ + Ni(OAc)2 → Ni(OAc)⁻ + OAc (X = OAc, acetato)", "note": "The methods disagree on the spin of Ni(OAc)2: the singlet is lower in r²SCAN-D4, by up to 0.06 eV. The relaxed Ni(OAc)2 is taken as the triplet in every method. Its own record has more doubts.", "ωB97M-V": 3.52, "PBE0-D3(BJ)": 3.24, "r²SCAN-D4": 3.24, "B2GP-PLYP-D3(BJ)": 2.97}, {"member": "e⁻ + Ni(acac)2 → Ni(acac)⁻ + acac (X = acac, acetylacetonato)", "note": "The methods disagree on the spin of Ni(acac)2: the triplet is lower in B2GP-PLYP-D3(BJ), by up to 0.16 eV. The relaxed Ni(acac)2 is taken as the singlet in every method. In ωB97M-V, Ni(acac)2 is a mixture of spins (⟨S²⟩ is 0.26, against 0.00 for a pure singlet), and no energy is corrected for that.", "ωB97M-V": 3.51, "PBE0-D3(BJ)": 3.38, "r²SCAN-D4": 3.6, "B2GP-PLYP-D3(BJ)": 2.98}, {"member": "e⁻ + Ni(Me-amd)2 → Ni(Me-amd)⁻ (rearranged) + Me-amd (X = Me-amd, N,N'-dimethylacetamidinato)", "note": "Ni(Me-amd)⁻ has 1 stretched or broken Ni–N bond (4.16 Å). So this value isn't comparable with an intact ion's. In ωB97M-V, Ni(Me-amd)⁻ is a mixture of spins (⟨S²⟩ is 0.87, against 0.00 for a pure singlet), and no energy is corrected for that. The run of Ni(Me-amd)⁻ with spin–orbit coupling didn't converge in its own spin, so its values lack that shift.", "ωB97M-V": 3.16, "PBE0-D3(BJ)": 3.08, "r²SCAN-D4": 3.31, "B2GP-PLYP-D3(BJ)": 3.02}, {"member": "e⁻ + Ni(dmae)2 → Ni(dmae)⁻ + dmae (X = dmae, 2-dimethylaminoethoxo)", "note": "The methods disagree on the spin of Ni(dmae)⁻: the singlet is lower in B2GP-PLYP-D3(BJ), by up to 0.65 eV. The relaxed Ni(dmae)⁻ is taken as the triplet in every method. In B2GP-PLYP-D3(BJ), Ni(dmae)⁻ slid away from the electronic state that it started in.", "ωB97M-V": 4.22, "PBE0-D3(BJ)": 3.82, "r²SCAN-D4": 3.97, "B2GP-PLYP-D3(BJ)": 4.81}, {"member": "e⁻ + Ni(dmap)2 → Ni(dmap)⁻ + dmap (X = dmap, 1-dimethylamino-2-propoxo)", "note": "The methods disagree on the spin of Ni(dmap)⁻: the singlet is lower in B2GP-PLYP-D3(BJ), by up to 0.66 eV. The relaxed Ni(dmap)⁻ is taken as the triplet in every method. The double hybrid lies 0.61 eV outside the other functionals' range for this value. Either side may be wrong, as where one determinant describes a species badly. Its own record has more doubts.", "ωB97M-V": 4.25, "PBE0-D3(BJ)": 3.86, "r²SCAN-D4": 4.0, "B2GP-PLYP-D3(BJ)": 4.86}, {"member": "e⁻ + Ni(dmamp)2 → Ni(dmamp)⁻ + dmamp (X = dmamp, 1-dimethylamino-2-methyl-2-propoxo)", "note": "The methods disagree on the spin of Ni(dmamp)⁻: the singlet is lower in B2GP-PLYP-D3(BJ), by up to 0.69 eV. The relaxed Ni(dmamp)⁻ is taken as the triplet in every method. The double hybrid lies 0.63 eV outside the other functionals' range for this value. Either side may be wrong, as where one determinant describes a species badly. Its own record has more doubts.", "ωB97M-V": 4.29, "PBE0-D3(BJ)": 3.88, "r²SCAN-D4": 4.03, "B2GP-PLYP-D3(BJ)": 4.92}], "agreement": {"margin": 0.05, "all methods": {"on_each_member's_sign": {"agree": 21, "disagree": 0}, "on_each_pair's_order": {"agree": 169, "disagree": 23, "too_close_to_tell": 18}}, "PBE0-D3(BJ) against ωB97M-V": {"on_each_member's_sign": {"agree": 21, "disagree": 0}, "on_each_pair's_order": {"agree": 202, "disagree": 0, "too_close_to_tell": 8}, "mean_difference": -0.1, "mean_absolute_difference_as_percent_of_the_mean_size": 5.3, "mean_absolute_difference_in_changes_between_members_as_percent_of_their_mean_size": 17.6}, "r²SCAN-D4 against ωB97M-V": {"on_each_member's_sign": {"agree": 21, "disagree": 0}, "on_each_pair's_order": {"agree": 194, "disagree": 2, "too_close_to_tell": 14}, "mean_difference": 0.0376, "mean_absolute_difference_as_percent_of_the_mean_size": 6.0, "mean_absolute_difference_in_changes_between_members_as_percent_of_their_mean_size": 22.0}, "B2GP-PLYP-D3(BJ) against ωB97M-V": {"on_each_member's_sign": {"agree": 21, "disagree": 0}, "on_each_pair's_order": {"agree": 175, "disagree": 20, "too_close_to_tell": 15}, "mean_difference": 0.0871, "mean_absolute_difference_as_percent_of_the_mean_size": 13.1, "mean_absolute_difference_in_changes_between_members_as_percent_of_their_mean_size": 42.7}, "CCSD(T) against ωB97M-V": {"on_each_member's_sign": {"agree": 12, "disagree": 0}, "on_each_pair's_order": {"agree": 62, "disagree": 1, "too_close_to_tell": 3}, "mean_difference": 0.172, "mean_absolute_difference_as_percent_of_the_mean_size": 8.5, "mean_absolute_difference_in_changes_between_members_as_percent_of_their_mean_size": 19.9}}}]}